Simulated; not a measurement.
{"property": "cleavage", "host": "PdGe", "host_structure": "MnP-type", "plane": "(1 0 0)", "series": ["The cleavage of MnP-type PdGe", "The cleavage of MnP-type crystals on (1 0 0)"], "definition": "The work of separation is the energy to part the crystal at a cut, per unit area, and so is the sum of the two new faces' energies. The rigid one moves the two sides apart with no atom relaxed, and the traction is its slope with the opening. The cut is the one with the lowest relaxed work that was found in the plane's own cell, and the lowest work also counts any wider cell that was searched. Griffith's toughness is the stress intensity at which a sharp mode-I crack on this plane releases the lowest work, by anisotropic elasticity in plane strain. It is given as a range over the directions of the crack's front. It leaves out lattice trapping and plastic flow, so a ductile metal's real toughness is far higher. The z axis is the plane's normal, so a slab's upper face is (1 0 0).", "method": "r²SCAN in VASP 6.6.1 (a patched build), on 24 atoms that are 17.3 Å thick, in a cell of 3.57 × 6.28 Å, with about 12.5 Å of vacuum once they're apart. The learned potential PET-MAD ranked 8 cuts of the plane's own cell, and searched the lowest for other forms, in 134 relaxations from shakes and bursts of heat. It searched 3 doubled cells likewise, for reconstructions and stepped cuts, in 1366 more. r²SCAN then relaxed the starts that are listed, and every value and structure here is DFT's. No atom was added or removed, and a reconstruction of a longer period would be missed. Proposed forms in which a layer peels off were left out, since in a metastable crystal they begin another phase. So were clean faces on which the search's heat or hard shakes had put an atom on another element's site, or sunk one metal below another, which takes diffusion. The slab's middle, with 5 of its atoms, was held as in the crystal. The rest was relaxed on 24 k-points, and the energy is on 64 k-points, with Methfessel–Paxton smearing of 0.2 eV and, where its faces differ, a dipole correction. A relaxation had that only if the slab has a gap and its two vacuum levels differ by over 1 eV. The closed cell has the same points in the plane, and its cut was opened by lengthening its third vector, with fewer points along that as it opens, which can move the curve's tail by up to 3% of the work. All values are from plane waves to 600 eV and the PAW datasets Pd_sv_GW and Ge_d_GW. Stresses were corrected for the basis's Pulay stress. Moments, parallel on each face, were tried on any d elements among the atoms that lose bonds. A magnetic state is given if it's over 4 meV lower, so where moments are just setting in, a traction can be too high by a few per cent of the peak. PBEsol, RPBE and r²SCAN+rVV10 repeated the key energies, and the traction at r²SCAN's peak, as single points on its structures, strained to their own lattices, but for r²SCAN+rVV10, which is on r²SCAN's. The other functionals had the starting moments of r²SCAN's magnetic states, and tried no others. Bader's charges are from critic2. Neighbours are listed out to 3.04 Å, or to 1.22 times the nearest one's distance if that is more, and gaps are those on the k-mesh. There is no spin–orbit coupling, zero-point motion or temperature.", "known_errors": "The main method missed its check against published measurements, most of them taken from abstracts or at second hand: Griffith's toughness was off by 64% (1.3 MPa√m) at the median of 12 measured planes of metallic crystals, and too low in 9, as plastic flow adds to the real one, and the order was right in 60% of the pairs whose measurements differ by over 30%. The plane of lowest toughness was one that is seen to cleave most readily in 36 of 47 crystals. In a sample of planes, a finer k-mesh or a thicker slab moved the work by under 1%, but by 3% where a face reconstructs deeply. Single points in a second code, our DFT code, on the same structures gave most works within 2%, and all within about 4%. With dispersion a slab still attracts its images: twice the vacuum raised such functionals' works by up to 0.013 J/m², which is 3% of a layered crystal's. A harder search of the wider cells was then added wherever a wider form competes, except in metallic elements, but such a plane may have a still lower one. The traction is that of the cut of the lowest rigid work, and on the learned potential another cut's peak is over 10% lower in 4% of planes.", "rigid_work_of_separation_J_per_m2": {"r2SCAN": 3.25, "PBEsol": 3.52, "RPBE": 2.4, "r2SCAN+rVV10": 3.82}, "relaxed_work_of_separation_J_per_m2": {"r2SCAN": 2.88, "PBEsol": 3.2, "RPBE": 2.16, "r2SCAN+rVV10": 3.43}, "relaxed_work_of_separation_in_a_wider_cell_J_per_m2": {"r2SCAN": 2.66, "PBEsol": 2.92, "RPBE": 1.953, "r2SCAN+rVV10": 3.2}, "agreement_on_the_lowest_work": "The methods span 1.25 J/m², or 46% of their mean size.", "peak_traction_GPa": {"r2SCAN": 20.6, "PBEsol": 22.3, "RPBE": 16.6, "r2SCAN+rVV10": 22.2}, "agreement_on_the_traction": "The methods span 5.7 GPa, or 28% of their mean size.", "opening_at_the_peak_r2SCAN_ang": 0.6, "Griffith_toughness_r2SCAN_MPa_sqrt_m": [0.63, 0.7], "stiffness_along_the_normal_r2SCAN_GPa": 204, "cut": {"bonds_broken_in_the_cell": "1 Pd–Ge of 2.49 Å, 2 Pd–Ge of 2.54 Å, 2 Pd–Ge of 2.63 Å, 1 Pd–Ge of 2.65 Å, 2 Ge–Ge of 2.95 Å, 2 Pd–Pd of 2.98 Å", "outermost_atoms": "2 Pd on the upper face and 1 Ge on the lower", "gap_between_its_atomic_planes_ang": 1.05, "bonds_broken_per_nm2": 44.6, "rigid_work_per_broken_bond_r2SCAN_eV": 0.45}, "perfect_crystal_r2SCAN": {"space_group": "Pnma (62)", "conventional_cell_to_which_the_indices_refer": {"a_ang": 5.767, "b_ang": 3.569, "c_ang": 6.276}, "atoms": [{"element": "Ge", "neighbours_ang": "1 Pd at 2.494, 2 Pd at 2.543, 2 Pd at 2.628, 1 Pd at 2.646, 2 Ge at 2.953", "bader_charge_e": 0.38}, {"element": "Pd", "neighbours_ang": "1 Ge at 2.494, 2 Ge at 2.543, 2 Ge at 2.628, 1 Ge at 2.646, 2 Pd at 2.977, 2 Pd at 2.990", "bader_charge_e": -0.38}]}, "rigid_opening_r2SCAN": {"columns": ["opening_ang", "energy_J_per_m2", "traction_GPa"], "rows": ["0 | 0.0 | -0.31", "0.15 | 0.083 | 10.4", "0.3 | 0.292 | 16.8", "0.45 | 0.572 | 19.9", "0.6 | 0.879 | 20.6", "0.8 | 1.282 | 19.4", "1.05 | 1.727 | 16.1", "1.4 | 2.215 | 11.7", "1.9 | 2.678 | 7.0", "2.6 | 2.993 | 2.96", "3.6 | 3.174 | 0.88", "apart | 3.254 | –"]}, "starts_on_the_coarser_mesh_r2SCAN": [{"start": "the rigid cut", "cut": {"bonds_broken_in_the_cell": "2 Pd–Ge of 2.49 Å, 4 Pd–Ge of 2.63 Å, 2 Pd–Pd of 2.98 Å", "outermost_atoms": "1 Ge on both faces", "gap_between_its_atomic_planes_ang": 0.75}, "work_J_per_m2": 2.98}, {"start": "the rigid cut", "work_J_per_m2": 2.99}, {"start": "the rigid cut", "cut": {"bonds_broken_in_the_cell": "4 Pd–Ge of 2.54 Å, 2 Pd–Ge of 2.65 Å, 4 Ge–Ge of 2.95 Å, 2 Pd–Pd of 2.98 Å", "outermost_atoms": "1 Ge on both faces", "shape": "the sides interlock by 0.75 Å"}, "work_J_per_m2": 3.12}, {"start": "the potential's lowest", "work_J_per_m2": 2.88, "ended": "as the one given"}, {"start": "the potential's lowest", "cut": {"bonds_broken_in_the_cell": "4 Pd–Ge of 2.54 Å, 2 Pd–Ge of 2.65 Å, 4 Ge–Ge of 2.95 Å, 2 Pd–Pd of 2.98 Å", "outermost_atoms": "1 Ge on both faces", "shape": "the sides interlock by 0.75 Å"}, "work_J_per_m2": 3.21}, {"start": "a shake of the best", "work_J_per_m2": 2.88}, {"start": "the potential's lowest", "cells": 2, "work_J_per_m2": 2.66, "ended": "as the one given"}, {"start": "the potential's lowest", "cells": 2, "work_J_per_m2": 2.81}], "relaxed_slab_r2SCAN": {"work_function_eV": {"upper_face": 4.74, "lower_face": 4.8}, "outermost_atoms_of_the_upper_face": [{"element": "Pd", "depth_ang": 0.0, "moved_outwards_ang": -0.31, "moved_sideways_ang": 0.11, "neighbours_ang": "2 Ge at 2.417, 2 Ge at 2.465, 1 Pd at 2.843", "bader_charge_e": -0.36}, {"element": "Pd", "depth_ang": 0.37, "moved_outwards_ang": -0.64, "moved_sideways_ang": 1.96, "neighbours_ang": "2 Ge at 2.454, 2 Ge at 2.505, 2 Pd at 2.934", "bader_charge_e": -0.26}, {"element": "Ge", "depth_ang": 0.72, "moved_outwards_ang": 0.8, "moved_sideways_ang": 1.79, "neighbours_ang": "2 Pd at 2.417, 2 Pd at 2.454, 1 Pd at 2.527, 1 Ge at 2.939, 1 Ge at 2.951", "bader_charge_e": 0.46}, {"element": "Ge", "depth_ang": 0.85, "moved_outwards_ang": -0.07, "moved_sideways_ang": 0.08, "neighbours_ang": "2 Pd at 2.465, 2 Pd at 2.505, 1 Pd at 2.558, 2 Pd at 2.644, 1 Ge at 2.939", "bader_charge_e": 0.34}], "outermost_atoms_of_the_lower_face": [{"element": "Ge", "depth_ang": 0.0, "moved_outwards_ang": 0.04, "moved_sideways_ang": 2.01, "neighbours_ang": "1 Pd at 2.498, 1 Ge at 2.517, 2 Pd at 2.666", "bader_charge_e": 0.31}, {"element": "Ge", "depth_ang": 0.67, "moved_outwards_ang": 0.11, "moved_sideways_ang": 0.21, "neighbours_ang": "1 Ge at 2.517, 1 Pd at 2.538, 2 Pd at 2.707, 2 Ge at 2.894", "bader_charge_e": 0.2}, {"element": "Pd", "depth_ang": 1.83, "moved_outwards_ang": 0.04, "moved_sideways_ang": 0.02, "neighbours_ang": "1 Ge at 2.598, 2 Ge at 2.651, 2 Ge at 2.666, 2 Ge at 2.707, 2 Pd at 2.974, 1 Pd at 3.028", "bader_charge_e": -0.48}, {"element": "Pd", "depth_ang": 1.9, "moved_outwards_ang": -0.06, "moved_sideways_ang": 0.0, "neighbours_ang": "1 Ge at 2.460, 1 Ge at 2.498, 2 Ge at 2.514, 1 Ge at 2.538, 1 Pd at 2.916, 2 Pd at 2.974", "bader_charge_e": -0.42}], "structure": {"cell_ang": [[3.569, 0.0, 0.0], [0.0, 6.276, 0.0], [0.0, 0.0, 28.8]], "atoms_ang": ["Ge -2.678 -6.704 6.212", "Ge -2.678 -2.853 6.887", "Pd -2.678 -5.077 8.108", "Pd -0.894 -1.179 8.045", "Ge -0.894 -3.576 9.046", "Ge -2.678 -0.503 9.885", "Pd -2.678 -4.347 10.931", "Pd -0.894 -1.949 10.973", "Ge -0.894 -5.786 11.999", "Ge -2.678 -2.647 12.763", "Pd -2.678 -5.077 13.812", "Pd -0.894 -1.200 13.851", "Ge -0.894 -3.629 14.901", "Ge -2.678 -0.491 15.646", "Pd -2.678 -4.320 16.677", "Pd -0.894 -1.932 16.740", "Ge -0.894 -5.744 17.772", "Ge -2.678 -2.690 18.632", "Pd -2.678 -5.082 19.491", "Pd -0.894 -1.168 19.486", "Ge -2.678 -3.507 21.467", "Ge -2.678 -0.571 21.343", "Pd -0.894 -5.155 21.819", "Pd -0.894 -2.046 22.190"]}}, "slab_in_the_wider_cell_r2SCAN": {"cell": "6.28 × 7.14 Å", "sort": "a reconstruction of the same cut", "work_function_eV": {"upper_face": 4.77, "lower_face": 4.8}, "outermost_atoms_of_the_upper_face": [{"element": "Ge", "depth_ang": 0.0, "neighbours_ang": "2 Pd at 2.463, 1 Ge at 2.585, 2 Pd at 2.619", "bader_charge_e": 0.33}, {"element": "Ge", "depth_ang": 0.22, "neighbours_ang": "2 Pd at 2.472, 2 Pd at 2.496, 1 Ge at 2.637, 1 Pd at 2.786", "bader_charge_e": 0.32}, {"element": "Pd", "depth_ang": 0.71, "neighbours_ang": "2 Ge at 2.467, 1 Ge at 2.497, 1 Ge at 2.627, 1 Pd at 2.732, 1 Pd at 2.786, 1 Pd at 2.935, 1 Pd at 2.945", "bader_charge_e": -0.31}, {"element": "Ge", "depth_ang": 1.1, "neighbours_ang": "2 Pd at 2.497, 2 Pd at 2.567, 1 Ge at 2.585, 2 Pd at 2.716, 1 Ge at 2.961", "bader_charge_e": 0.31}, {"element": "Ge", "depth_ang": 1.14, "neighbours_ang": "2 Pd at 2.546, 4 Pd at 2.629, 1 Ge at 2.637, 1 Pd at 3.057, 1 Ge at 3.087", "bader_charge_e": 0.31}], "outermost_atoms_of_the_lower_face": [{"element": "Ge", "depth_ang": 0.0, "neighbours_ang": "1 Pd at 2.498, 1 Ge at 2.516, 2 Pd at 2.667", "bader_charge_e": 0.31}, {"element": "Ge", "depth_ang": 0.67, "neighbours_ang": "1 Ge at 2.516, 1 Pd at 2.538, 2 Pd at 2.707, 2 Ge at 2.895", "bader_charge_e": 0.2}, {"element": "Ge", "depth_ang": 0.68, "neighbours_ang": "1 Ge at 2.510, 1 Pd at 2.538, 2 Pd at 2.713, 2 Ge at 2.894", "bader_charge_e": 0.2}, {"element": "Pd", "depth_ang": 1.84, "neighbours_ang": "1 Ge at 2.596, 2 Ge at 2.643, 2 Ge at 2.671, 2 Ge at 2.710, 1 Pd at 2.969, 1 Pd at 2.979, 1 Pd at 3.019", "bader_charge_e": -0.48}, {"element": "Pd", "depth_ang": 1.89, "neighbours_ang": "1 Ge at 2.460, 1 Ge at 2.498, 2 Ge at 2.514, 1 Ge at 2.538, 1 Pd at 2.918, 2 Pd at 2.979", "bader_charge_e": -0.42}], "structure": {"cell_ang": [[0.0, 6.276, 0.0], [-7.138, 0.0, 0.0], [0.0, 0.0, 28.8]], "atoms_ang": ["Ge -2.678 -6.703 6.207", "Ge -2.678 -2.851 6.881", "Pd -2.678 -5.076 8.103", "Pd -0.901 -1.177 8.049", "Ge -0.893 -3.575 9.042", "Ge -2.678 -0.504 9.882", "Pd -2.678 -4.347 10.933", "Pd -0.889 -1.949 10.967", "Ge -0.893 -5.786 11.999", "Ge -2.678 -2.647 12.763", "Pd -2.678 -5.077 13.812", "Pd -0.893 -1.200 13.851", "Ge -0.893 -3.629 14.901", "Ge -2.678 -0.491 15.646", "Pd -2.678 -4.349 16.695", "Pd -0.908 -1.936 16.720", "Ge -0.879 -5.748 17.842", "Ge -2.678 -2.788 18.669", "Pd -2.678 -5.176 19.522", "Pd -0.874 -1.270 19.472", "Ge -2.678 -5.128 22.307", "Ge -2.678 -1.323 21.386", "Pd -0.501 -6.193 21.815", "Pd -1.217 -3.404 21.247", "Ge 0.892 -6.705 6.209", "Ge 0.892 -2.847 6.884", "Pd 0.892 -5.074 8.101", "Pd 2.684 -1.177 8.049", "Ge 2.677 -3.575 9.042", "Ge 0.892 -0.502 9.874", "Pd 0.892 -4.348 10.927", "Pd 2.672 -1.949 10.967", "Ge 2.676 -5.786 11.999", "Ge 0.892 -2.647 12.763", "Pd 0.892 -5.077 13.812", "Pd 2.676 -1.200 13.851", "Ge 2.676 -3.629 14.901", "Ge 0.892 -0.491 15.646", "Pd 0.892 -4.343 16.686", "Pd 2.691 -1.936 16.720", "Ge 2.663 -5.748 17.842", "Ge 0.892 -2.718 18.560", "Pd 0.892 -5.003 19.509", "Pd 2.657 -1.270 19.472", "Ge 0.892 -4.289 22.523", "Ge 0.892 -1.951 21.420", "Pd 2.285 -6.193 21.815", "Pd 3.001 -3.404 21.247"]}}, "run_times": ["r²SCAN relaxation of the crystal, in VASP (8 atoms): 919 s on 32 vCPUs (AMD EPYC).", "a search of cuts and their faces on the learned potential PET-MAD, 2 runs (24 atoms): 305 to 319 s each on 16 vCPUs (Intel Xeon).", "r²SCAN relaxation of a slab, in VASP, 11 runs (24 to 48 atoms): 1,277 to 6,859 s each on 32 vCPUs (AMD EPYC, Intel Xeon).", "r²SCAN trial of moments, in VASP, 4 runs (24 to 48 atoms): 1,035 to 3,278 s each on 32 vCPUs (AMD EPYC, Intel Xeon).", "r²SCAN relaxation of a slab, from a shake, in VASP (24 atoms): 1,940 s on 32 vCPUs (AMD EPYC).", "r²SCAN single point of a slab, in VASP, 7 runs (24 to 48 atoms): 361 to 12,433 s each on 32 vCPUs (AMD EPYC, Intel Xeon).", "r²SCAN single point of the closed cell, in VASP (24 atoms): 464 s on 32 vCPUs (AMD EPYC).", "r²SCAN single point of a partly opened cut, in VASP, 10 runs (24 atoms): 329 to 954 s each on 32 vCPUs (AMD EPYC, Intel Xeon).", "PBEsol relaxation of the crystal, in VASP (8 atoms): 363 s on 32 vCPUs (AMD EPYC).", "PBEsol single point of the closed cell, in VASP (24 atoms): 301 s on 32 vCPUs (Intel Xeon).", "PBEsol single point of a slab, in VASP, 4 runs (24 to 48 atoms): 681 to 3,656 s each on 32 vCPUs (AMD EPYC, Intel Xeon).", "PBEsol single point of a partly opened cut, in VASP (24 atoms): 537 s on 32 vCPUs (AMD EPYC).", "RPBE relaxation of the crystal, in VASP (8 atoms): 398 s on 32 vCPUs (AMD EPYC).", "RPBE single point of the closed cell, in VASP (24 atoms): 501 s on 32 vCPUs (Intel Xeon).", "RPBE single point of a slab, in VASP, 4 runs (24 to 48 atoms): 885 to 4,197 s each on 32 vCPUs (AMD EPYC).", "RPBE single point of a partly opened cut, in VASP (24 atoms): 435 s on 32 vCPUs (Intel Xeon).", "r²SCAN+rVV10 single point of the closed cell, in VASP (24 atoms): 641 s on 32 vCPUs (AMD EPYC).", "r²SCAN+rVV10 single point of a slab, in VASP, 4 runs (24 to 48 atoms): 1,146 to 3,807 s each on 32 vCPUs (AMD EPYC, Intel Xeon).", "r²SCAN+rVV10 single point of a partly opened cut, in VASP (24 atoms): 541 s on 32 vCPUs (Intel Xeon).", "a search of faces in a wider cell on the learned potential PET-MAD, 12 runs (48 atoms): 524 to 2,080 s each on 16 vCPUs (AMD EPYC).", "r²SCAN phonons and stiffness of the unstrained crystal, in VASP (32 atoms): 11,900 s on 32 vCPUs (AMD EPYC)."]}